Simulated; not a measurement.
{"capacitor": "A film of polar (Pca2₁) Hf₀.₅Zr₀.₅O₂ (111), 6 cation planes thick, at the polar bulk's lattice, between Rh(111) electrodes, with 1 O removed for each outermost cation at the top face", "model": "It's a periodic stack at 0 K, which starts as one domain with abrupt, coherent interfaces, though the search may move their outermost anions. One slab of the electrode joins the film's top to the next image's bottom, which shorts the capacitor. The cell's area is 45.3 Å², each plane has 4 of the film's cations, and the electrodes are strained onto it. The alloy is one ordered arrangement, with the same composition in every layer, so its gap can differ from a random alloy's. Unless a change is named, the film starts stoichiometric, with each face ending in a whole plane of O, one for each outermost cation. Its polar axis is at about 55° to its normal. Polarisation is counted from the cubic fluorite's, with every O kept between its two planes of cations.", "method": "Plane-wave PAW DFT in VASP 6.6.1 at 520 eV, with 4 irreducible k-points, Gaussian smearing of 0.15 eV and no spin. For each face the learned potential PET-MAD proposed structures, from a basin-hopping search of the registry and the outermost atoms' places, at one orientation of the electrode. Where it found several low ones, they were ranked by three DFT steps each, in a film of 4 cation planes whose middle was held as in the bulk. The whole stack's atoms and its third cell vector were then relaxed in r²SCAN+rVV10, with PET-MAD proposing the steps. Every other method is a single point on that structure. A barrier is the distance from the Fermi level to the film's band edge, extrapolated to its outermost cations along the straight line of the electrostatic potential at its middle's atoms, whose slope is the field. In a polar (001) fluorite that line is fitted with a tail from each face, which falls to 31% a plane, so its field is the one that the middle would have without the faces' distortions. r²SCAN+rVV10's edges are those of a crystal that repeats the film's middle, on a Γ-centred mesh and without spin–orbit coupling. Each other method's edges are those, moved by its difference from r²SCAN+rVV10 in the bulk. r²SCAN+rVV10, PBEsol, LDA and RPBE, whose gaps are too small, are each self-consistent in the whole stack, as is TASK, whose gap is wider. The values with HSE06's edges keep r²SCAN+rVV10's potential and Fermi level in the stack. The polarisation is the Berry phase of the crystal that repeats the middle, and the displacement field adds the electrons' response to the film's field, by PBEsol's optical permittivity. A layer's offset is null where it lacks a fifth or more of the bulk's anions. A contact is a pair within 1.2 times the sum of its covalent radii, and isn't a bond where anions lie between two metals.", "known_errors": "These ideal interfaces miss our marks against measured ones, which are rough, oxidised and full of defects. Our 52 barriers with HSE06's edges are a mean of 0.6 eV (28%) off, counting three that we couldn't calculate as wholly wrong, and their changes between electrodes 0.47 eV (94%), with 71% of signs right. In GaN the Fermi level always came out too near the valence band, by up to 1.2 eV. In our own tests, HSE06 in the whole stack differed from its edges alone by a mean of 0.15 eV, and by up to 0.7 (25%). An electrode twice as thick moved two stacks' barriers by up to 0.07 eV (3%), and Quantum ESPRESSO matched VASP's PBEsol barriers to a mean of 0.01 eV (under 1%). The barriers' changes on switching also miss our mark. Eight are a mean of 0.7 eV (130%) from measured ones, which is worse than guessing no change. SrRuO₃'s screening length on BaTiO₃ is 2.1 and 3.4 times two measured ones. An electrode twice as thick moved two stacks' changes by 0.05 eV (14 and 10%). The four built-in voltages that we checked against measurements were a mean of 1.3 V (about 190%) off, and two had the wrong sign. These energies have no measured values to be checked against. Faces of nearly the same energy can have very different barriers, and the search can miss a lower one. Between HfO₂, Hf₀.₅Zr₀.₅O₂ and ZrO₂ on one electrode, beyond the usual shift between those films, 30% of the barriers differed by over 0.25 eV (14% of their mean), and the worst by 2.5 eV, which can reverse the change on switching. So such a difference may come from the face that was found, and not from the film or electrode.", "numerical_checks": {"polarised_upwards": "The relaxation took 5 DFT points, and left a largest force of 0.022 eV/Å. A single point with spin ended with no moment over 0.05 µB. A finer k-mesh moves PBEsol's barriers by up to 0.014 eV (0.3% of its gap), and the voltage across the film from -0.480 to -0.496 V (by 3%).", "polarised_downwards": "The relaxation took 6 DFT points, and left a largest force of 0.027 eV/Å. A single point with spin ended with no moment over 0.05 µB. A finer k-mesh moves PBEsol's barriers by up to 0.017 eV (0.4% of its gap), and the voltage across the film from -0.395 to -0.407 V (by 3%)."}, "the_film's_bulk": {"lattice": "stress-free", "atoms_in_its_cell": 12, "that_cell's_r²SCAN+rVV10_edges_A": [5.245, 5.035, 5.057], "angles_deg": [90.0, 90.0, 90.0], "gaps_eV": {"r²SCAN+rVV10": 4.59, "PBEsol": 4.03, "LDA": 3.97, "RPBE": 4.14, "TASK": 5.33, "HSE06": 5.75}, "the_polar_phase's_r²SCAN+rVV10_polarisation_across_the_film_uC_per_cm2": 31.9, "its_PBEsol_optical_permittivity": 5.31}, "the_electrodes": {"crystal": "fcc Rh", "face": "Rh(111)", "r²SCAN+rVV10_bulk_a_b_c_A": [3.795, 3.795, 3.795], "principal_strains_to_fit_the_film_percent": [3.2, 0.5], "atomic_planes": 5, "atoms_in_its_first_plane": {"Rh": 7}}, "on_switching": {"about": "Each polarity has its own lowest interfaces, so these include any change in their bonding or registry, which a real electrode may not follow. The effective screening length is ε₀ times the barrier's change over the displacement field's, and is negative where that bonding outweighs the imperfect screening.", "the_bottom_electrode": {"electron_barrier_with_the_polarisation_pointing_away_less_towards_it_eV": {"r²SCAN+rVV10": -0.21, "PBEsol": -0.16, "LDA": -0.17, "RPBE": -0.18, "TASK": -0.22, "the_methods_agree_in_sign": "yes", "PBEsol_on_a_finer_k-mesh": -0.17}, "r²SCAN+rVV10_effective_screening_length_A": -0.03}, "the_top_electrode": {"electron_barrier_with_the_polarisation_pointing_away_less_towards_it_eV": {"r²SCAN+rVV10": 0.3, "PBEsol": 0.25, "LDA": 0.26, "RPBE": 0.26, "TASK": 0.36, "the_methods_agree_in_sign": "yes", "PBEsol_on_a_finer_k-mesh": 0.26}, "r²SCAN+rVV10_effective_screening_length_A": 0.043}, "built-in_voltage_as_the_top's_electron_barrier_less_the_bottom's_interpolated_to_no_displacement_field_V": {"r²SCAN+rVV10": -0.51, "PBEsol": -0.45, "LDA": -0.45, "RPBE": -0.46, "TASK": -0.63, "the_methods_agree_in_sign": "yes"}, "mean_of_the_two_electron_barriers_upwards_less_downwards_eV": {"r²SCAN+rVV10": -0.25, "PBEsol": -0.21, "LDA": -0.21, "RPBE": -0.22, "TASK": -0.29, "the_methods_agree_in_sign": "yes"}, "energy_polarised_upwards_less_downwards_J_per_m2": {"r²SCAN+rVV10": 0.35, "PBEsol": 0.39, "LDA": 0.41, "RPBE": 0.29, "the_methods_agree_in_sign": "yes", "PBEsol_on_a_finer_k-mesh": 0.39}, "r²SCAN+rVV10_voltage_on_the_top_electrode_that_would_make_both_equally_stable_to_first_order_V": -0.57}, "what_the_change_does": {"about": "These are against the same capacitor with no change. The changed face was searched afresh, so they include any change in its reconstruction or registry, which can outweigh a small change's own effect. The O goes to O₂ at 0 K, with no zero-point energy or correction of the molecule's binding.", "without_the_change": "It stays polar, with 105% of the bulk's polarisation across its middle.", "polarised_upwards": {"outcome": "It stays polar, with 78% of the bulk's polarisation across its middle.", "shift_of_the_top's_electron_barrier_eV": {"r²SCAN+rVV10": -0.81, "PBEsol": -0.71, "LDA": -0.71, "RPBE": -0.72, "TASK": -0.96, "the_methods_agree_in_sign": "yes"}, "energy_of_the_change_eV_for_each_atom_removed": {"r²SCAN+rVV10": 3.98, "PBEsol": 3.64, "LDA": 4.08, "RPBE": 3.15, "the_methods_agree_in_sign": "yes", "PBEsol_on_a_finer_k-mesh": 3.62}}, "polarised_downwards": {"outcome": "It stays polar, with 116% of the bulk's polarisation across its middle.", "shift_of_the_top's_electron_barrier_eV": {"r²SCAN+rVV10": -0.41, "PBEsol": -0.37, "LDA": -0.37, "RPBE": -0.37, "TASK": -0.5, "the_methods_agree_in_sign": "yes"}, "energy_of_the_change_eV_for_each_atom_removed": {"r²SCAN+rVV10": 3.73, "PBEsol": 3.37, "LDA": 3.79, "RPBE": 2.94, "the_methods_agree_in_sign": "yes", "PBEsol_on_a_finer_k-mesh": 3.34}}}, "polarised_upwards": {"outcome": "It stays polar, with 78% of the bulk's polarisation across its middle.", "between_the_outermost_cation_planes_A": 14.8, "barriers_at_the_bottom_and_top_eV": {"HSE06's edges on r²SCAN+rVV10's line-up": {"for_electrons": [2.32, 1.77], "for_holes": [3.41, 3.96]}, "r²SCAN+rVV10": {"for_electrons": [1.9, 1.35], "for_holes": [2.67, 3.22]}, "PBEsol": {"for_electrons": [1.65, 1.17], "for_holes": [2.35, 2.83]}, "LDA": {"for_electrons": [1.6, 1.12], "for_holes": [2.35, 2.83]}, "RPBE": {"for_electrons": [1.71, 1.22], "for_holes": [2.41, 2.89]}, "TASK": {"for_electrons": [2.27, 1.59], "for_holes": [3.03, 3.71]}, "PBEsol_on_a_finer_k-mesh": {"for_electrons": [1.66, 1.17], "for_holes": [2.34, 2.83]}}, "upward_field_in_the_film_MV_per_cm": {"r²SCAN+rVV10": -3.7, "PBEsol": -3.2, "LDA": -3.3, "RPBE": -3.3, "TASK": -4.6}, "r²SCAN+rVV10_in_the_middle": {"upward_polarisation_of_its_structure_at_no_field_uC_per_cm2": 25.0, "upward_displacement_field_uC_per_cm2": 23.2, "strain_across_the_film_percent": 0.3}, "r²SCAN+rVV10_cation_planes_from_the_bottom": {"height_A": [0.0, 2.97, 5.92, 8.88, 11.83, 14.8], "cations'_offset_above_their_layer's_anions_A": [0.11, 0.15, 0.14, 0.14, 0.13, null], "that_offset_in_the_bulk_A": [0.17, 0.17, 0.17, 0.17, 0.17, 0.17], "states_at_the_Fermi_level_per_eV_and_cation": [0.057, 0.0035, 0.00019, 0.00049, 0.011, 0.17], "cations'_mean_Bader_charge_e": [2.58, 2.67, 2.67, 2.67, 2.67, 2.1]}, "r²SCAN+rVV10_interfaces": {"bottom": {"outermost_cations_to_the_electrode's_first_plane_A": 2.84, "that_plane's_buckling_A": 0.13, "outermost_non-metals'_heights_beyond_those_cations_A": {"O": [0.69, 0.71, 0.79, 0.94]}, "contacts_from_the_film_to_the_electrode": [{"pair": "O–Rh", "per_nm2": 11.0, "shortest_and_mean_A": [1.98, 2.19]}, {"pair": "Zr–Rh", "per_nm2": 17.7, "shortest_and_mean_A": [2.86, 3.41]}, {"pair": "Hf–Rh", "per_nm2": 15.5, "shortest_and_mean_A": [2.94, 3.38]}], "Bader_charge_of_the_electrode's_nearer_half_e_per_nm2": 0.78, "outermost_non-metals'_mean_Bader_charges_e": {"O": -1.23}, "search": "PET-MAD relaxed 192 structures, and DFT tried 3. In J/m² over the chosen one they had 0.00, 0.00, 0.14 in r²SCAN+rVV10, roughly, and 0.00, 0.00, 0.11 on PET-MAD."}, "top": {"outermost_cations_to_the_electrode's_first_plane_A": 2.16, "that_plane's_buckling_A": 0.41, "contacts_from_the_film_to_the_electrode": [{"pair": "Zr–Rh", "per_nm2": 17.7, "shortest_and_mean_A": [2.44, 2.87]}, {"pair": "Hf–Rh", "per_nm2": 22.1, "shortest_and_mean_A": [2.52, 3.11]}], "Bader_charge_of_the_electrode's_nearer_half_e_per_nm2": -7.47, "search": "Of 192 structures relaxed on PET-MAD, no other was distinct and low enough to try in DFT."}}, "r²SCAN+rVV10_structure": {"formula": "O44Hf12Zr12Rh35", "cell_A": [[-3.486, 6.227, 0.0], [-7.27, 0.0, 0.0], [-1.53, 0.792, 28.533]], "only_these_atoms_are_printed": "those from 0.7 Å inside the outermost cations' planes to 3.7 Å outside", "atoms_x_y_z_A": "Rh -7.75 4.73 -2.90; Rh -5.68 2.98 -2.90; Rh -3.68 1.20 -2.89; Rh -8.34 2.03 -2.83; Rh -6.22 0.38 -2.80; Rh -3.13 3.88 -2.79; Rh -5.18 5.61 -2.77; O -7.78 4.45 -0.94; O -1.10 1.62 -0.79; O -5.64 1.09 -0.71; O -3.28 4.20 -0.69; O -5.46 5.34 -0.33; Hf -3.53 6.20 -0.10; Zr -5.20 3.19 -0.08; Zr -3.85 0.00 -0.03; Hf -8.94 3.25 0.21; O -3.52 2.02 0.57; Hf -6.78 4.37 14.72; Zr -3.14 4.36 14.75; Hf -4.86 1.49 14.84; Zr -1.01 1.15 14.91; Rh -8.76 3.96 16.71; Rh -4.20 3.14 16.91; Rh -3.55 5.80 16.93; Rh -2.24 1.36 17.01; Rh -6.76 2.24 17.02; Rh -6.17 4.93 17.10; Rh -4.73 0.39 17.11"}}, "polarised_downwards": {"outcome": "It stays polar, with 116% of the bulk's polarisation across its middle.", "between_the_outermost_cation_planes_A": 14.74, "barriers_at_the_bottom_and_top_eV": {"HSE06's edges on r²SCAN+rVV10's line-up": {"for_electrons": [2.53, 2.07], "for_holes": [3.22, 3.67]}, "r²SCAN+rVV10": {"for_electrons": [2.1, 1.65], "for_holes": [2.48, 2.94]}, "PBEsol": {"for_electrons": [1.81, 1.42], "for_holes": [2.2, 2.6]}, "LDA": {"for_electrons": [1.77, 1.37], "for_holes": [2.19, 2.59]}, "RPBE": {"for_electrons": [1.89, 1.48], "for_holes": [2.25, 2.65]}, "TASK": {"for_electrons": [2.5, 1.95], "for_holes": [2.82, 3.37]}, "PBEsol_on_a_finer_k-mesh": {"for_electrons": [1.83, 1.42], "for_holes": [2.19, 2.59]}}, "upward_field_in_the_film_MV_per_cm": {"r²SCAN+rVV10": -3.1, "PBEsol": -2.7, "LDA": -2.7, "RPBE": -2.7, "TASK": -3.7}, "r²SCAN+rVV10_in_the_middle": {"upward_polarisation_of_its_structure_at_no_field_uC_per_cm2": -37.2, "upward_displacement_field_uC_per_cm2": -38.7, "strain_across_the_film_percent": -0.1}, "r²SCAN+rVV10_cation_planes_from_the_bottom": {"height_A": [0.0, 2.93, 5.88, 8.82, 11.77, 14.74], "cations'_offset_above_their_layer's_anions_A": [-0.25, -0.19, -0.2, -0.19, -0.19, null], "that_offset_in_the_bulk_A": [-0.17, -0.17, -0.17, -0.17, -0.17, -0.17], "states_at_the_Fermi_level_per_eV_and_cation": [0.086, 0.0047, 0.00027, 0.00032, 0.0064, 0.17], "nearest_phase_of_each_layer": ["polar downwards, but distorted", "polar downwards", "polar downwards", "polar downwards", "polar downwards", null], "cations'_mean_Bader_charge_e": [2.53, 2.67, 2.67, 2.67, 2.67, 2.2]}, "r²SCAN+rVV10_interfaces": {"bottom": {"outermost_cations_to_the_electrode's_first_plane_A": 2.71, "that_plane's_buckling_A": 0.17, "outermost_non-metals'_heights_beyond_those_cations_A": {"O": [-0.3, 0.6, 0.7, 0.76]}, "contacts_from_the_film_to_the_electrode": [{"pair": "O–Rh", "per_nm2": 6.6, "shortest_and_mean_A": [2.02, 2.07]}, {"pair": "Zr–Rh", "per_nm2": 17.7, "shortest_and_mean_A": [2.84, 3.34]}, {"pair": "Hf–Rh", "per_nm2": 13.3, "shortest_and_mean_A": [2.88, 3.22]}], "Bader_charge_of_the_electrode's_nearer_half_e_per_nm2": -1.2, "outermost_non-metals'_mean_Bader_charges_e": {"O": -1.25}, "search": "PET-MAD relaxed 192 structures, and DFT tried 4. In J/m² over the chosen one they had 0.00, 0.06, 0.10, 0.11 in r²SCAN+rVV10, roughly, and 0.00, 0.01, 0.12, 0.16 on PET-MAD."}, "top": {"outermost_cations_to_the_electrode's_first_plane_A": 2.25, "that_plane's_buckling_A": 0.3, "contacts_from_the_film_to_the_electrode": [{"pair": "O–Rh", "per_nm2": 2.2, "shortest_and_mean_A": [2.25, 2.25]}, {"pair": "Hf–Rh", "per_nm2": 19.9, "shortest_and_mean_A": [2.49, 3.05]}, {"pair": "Zr–Rh", "per_nm2": 19.9, "shortest_and_mean_A": [2.51, 3.08]}], "Bader_charge_of_the_electrode's_nearer_half_e_per_nm2": -6.03, "search": "Of 192 structures relaxed on PET-MAD, no other was distinct and low enough to try in DFT."}}, "r²SCAN+rVV10_structure": {"formula": "Hf12Zr12O44Rh35", "cell_A": [[-3.486, 6.227, 0.0], [-7.27, 0.0, 0.0], [-0.511, -1.001, 28.415]], "only_these_atoms_are_printed": "those from 0.7 Å inside the outermost cations' planes to 3.7 Å outside", "atoms_x_y_z_A": "Rh -8.19 2.19 -2.78; Rh -6.13 0.43 -2.77; Rh -5.54 3.07 -2.76; Rh -2.94 3.96 -2.71; Rh -7.63 4.87 -2.71; Rh -3.50 1.33 -2.66; Rh -4.92 5.80 -2.61; O -5.76 2.89 -0.76; O -7.85 4.56 -0.70; O -4.30 6.18 -0.60; Zr -9.75 4.99 -0.07; Hf -5.93 4.90 -0.06; Zr -7.58 2.02 -0.01; Hf -4.08 2.00 0.14; O -2.20 2.74 0.30; O -5.79 0.78 0.58; O -7.39 4.29 14.15; Hf -1.83 3.09 14.62; Zr -5.62 3.18 14.70; Zr -3.61 0.09 14.81; Hf -7.32 0.31 14.81; O -5.39 1.07 14.82; Rh -7.63 2.30 16.83; Rh -2.39 4.14 16.92; Rh -2.91 1.50 16.99; Rh -4.50 5.81 16.99; Rh -5.58 0.57 17.01; Rh -7.00 4.93 17.06; Rh -4.96 3.21 17.13"}}, "run_times": ["r²SCAN+rVV10 relaxation of the film's bulk crystal in VASP (12 atoms): 830 s on 32 vCPUs (AMD EPYC).", "r²SCAN+rVV10, PBEsol, LDA, RPBE, TASK band edges of the film's bulk crystal in VASP (12 atoms): 117 s on 32 vCPUs (AMD EPYC).", "HSE06 band edges of the film's bulk crystal in VASP (12 atoms): 3,415 s on 32 vCPUs (AMD EPYC).", "r²SCAN+rVV10 Berry phases and PBEsol optical permittivity of the film's bulk crystal in VASP (12 atoms): 938 s on 32 vCPUs (AMD EPYC).", "r²SCAN+rVV10 relaxation of an electrode's bulk crystal in VASP (4 atoms): 387 s on 16 vCPUs (AMD EPYC).", "r²SCAN+rVV10 relaxation and single points of a molecule in VASP (2 atoms): 313 s on 16 vCPUs (AMD EPYC).", "search for an interface's structure with the learned potential PET-MAD, 4 runs (67 to 71 atoms): 302 to 404 s each on 32 vCPUs (AMD EPYC).", "first relaxation of a capacitor with the learned potential PET-MAD, 9 runs (83 to 107 atoms): 12 to 28 s each on 8 vCPUs (AMD EPYC, Intel Xeon).", "r²SCAN+rVV10 relaxation of a capacitor in VASP, with steps from PET-MAD, 9 runs (83 to 107 atoms): 942 to 2,434 s each on 32 vCPUs (AMD EPYC, Intel Xeon).", "r²SCAN+rVV10 single point of a capacitor in VASP, with Bader charges by critic2, 3 runs (103 to 107 atoms): 720 to 874 s each on 32 vCPUs (AMD EPYC, Intel Xeon).", "PBEsol, LDA, RPBE single points of a capacitor in VASP, 3 runs (103 to 107 atoms): 1,217 to 2,836 s each on 32 vCPUs (AMD EPYC).", "PBEsol single point of a capacitor in VASP, 3 runs (103 to 107 atoms): 571 to 1,291 s each on 32 vCPUs (AMD EPYC, Intel Xeon).", "r²SCAN+rVV10 single point of a capacitor with spin in VASP, 3 runs (103 to 107 atoms): 2,175 to 2,887 s each on 32 vCPUs (AMD EPYC, Intel Xeon).", "TASK single point of a capacitor in VASP, 3 runs (103 to 107 atoms): 729 to 993 s each on 32 vCPUs (AMD EPYC, Intel Xeon).", "r²SCAN+rVV10 band edges and Berry phase of a crystal that repeats the film's middle in VASP, 3 runs (12 atoms): 97 to 116 s each on 32 vCPUs (AMD EPYC)."]}